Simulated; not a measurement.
{"film": "amorphous In–Ga–Zn oxide (In:Ga:Zn = 2:3:1)", "defect": "an added H₂ molecule", "series": "H₂ molecules in amorphous In–Ga–Zn oxide (In:Ga:Zn = 2:3:1), from site to site", "method": "Plane-wave PAW DFT in our DFT code, at the one k-point (¼, ¼, ¼) and at the film's own fixed lattice. r²SCAN found the structures, with the middle of a smooth cutoff at 330 eV in the searches and then at 540 eV. HSE06, DD-PBE0 and HISS are single points at those structures, at 510 eV. DD-PBE0 has 1/ε∞ = 0.282 of exact exchange, by the film's calculated ε∞, and HISS is a double range-separated hybrid. An even number of electrons was relaxed without spin, and then tested for a lower magnetic state in r²SCAN, but in the hybrids only at saddles with a narrow gap. \"HSE06, relaxed\" is no single point, but has each structure converged again in HSE06. At each charge DFT relaxed starting structures about the site, and for a full shell that stayed there a learned potential proposed more. The lowest form at the site was taken, which needn't be the lowest in the cell. Where hops were searched, it then settled, step by step, into any lower minimum that it reaches with its electrons kept, either over less than 0.2 eV or, if that minimum is no hop away, by a way no higher than its lowest hop. Values are for the settled form unless they say otherwise. Only intact H₂ was searched, and a split pair may lie lower. Its turning is treated as a harmonic vibration, which is crude in a wide void. A formation energy has the Fermi level at the conduction edge, counts O from ½O₂ and H from ½H₂ at rest, and has Kumagai and Oba's correction for a charge's images. A level (q/q′) is the Fermi level at which those charges tie. Levels are counted from the same method's conduction edge in the perfect cell, with its atoms at rest, so a negative one is in the gap and a positive one in the band. That edge is at Γ, from a 2×2×2 mesh. Electrons that spread over more than a quarter of the atoms are the band's, and give no value. Atoms' shares and charges, lengths and harmonic wavenumbers are r²SCAN's. A free energy adds the ideal gas and three modes for each atom that comes or goes, and no other change in the film's vibrations or edges. To see whether the glass itself had relaxed, each full shell's form was undone, with any missing O put back in the best of up to 25 holes. A form one hop away wasn't, and may include such a gain. It's the end of one of the lowest few hops, and others may end lower. In, Ga and Zn count as bonded to O within 2.65, 2.35 and 2.5 Å, and to H within 2.45, 2.2 and 2.25. A bond to O is broken or made if it passes that by 0.15 Å on both sides. Coordinates are in Å from the O, the vacant site, the H or the middle of two H.", "film's_making": "The film is modelled by 8 cubic, periodic and stoichiometric cells of 174 atoms, with no surface and no hydrogen of their own. A learned potential cooled each from a melt, at 10 K/ps from 1,900 to 700 K, at no pressure. r²SCAN relaxed the cells to zero pressure, though a cube keeps a shear stress of about 1 GPa, and aged them: it put a vacancy (neutral, and +2) or a proton at each O, or a hydride beside each metal atom, relaxed, undid that and relaxed again, and kept any form that was over 0.04 eV lower with no O–O or metal–metal bond. A wider search can still find lower ones. A sputtered or ALD film isn't made so, and its structure may differ.", "known_errors": "At 34 sites r²SCAN's search was repeated with twice the effort and another seed. Of their 60 forms, 49 kept their energy within 0.05 eV. Seven came out lower, by up to 0.4 eV (about 30% of r²SCAN's gap), and four higher, by up to 0.75. Forms in five compositions were relaxed again in cells eight times as large, in r²SCAN at the lower cutoff and with no new search. Some bare vacancies then gave their electrons to the band, and fell by 0.4 to 1.5 eV (30% of r²SCAN's gap or more), so the small cell can hold forms that a film wouldn't. They were all three neutral ones whose filled level lay within 0.3 eV of the conduction edge, three of 13 from there to 0.7, and seven of nine at +1 within 0.6, but none of 13 deeper forms. With electrons kept at the defect, 39 levels moved by 0.05 eV (root mean square; 4% of that gap), and 81 formation energies by 0.06, but 20 others, in which more than five atoms move over 0.5 Å, by 0.18 (15%). At the same structures, 16 r²SCAN levels differed in VASP by 0.04 eV, and 40 formation energies by 0.07 (root mean squares; 3 and 5% of the gap). From each method's conduction edge, 29 levels lay on average 0.57 eV higher in r²SCAN than in the RPA with G₀W₀'s edge, and 0.40 higher in HSE06 (19 and 14% of G₀W₀'s gap). DD-PBE0's and HISS's differed from the RPA's by 2 and 5% of it (root mean squares), though their gaps are 17% wider.", "lab_check": "We found no measured energy of H₂ in such a film, so that is unchecked. In crystalline ZnO, r²SCAN's harmonic H–H stretch was 1.4% under the one that measured lines imply.", "cell": {"atoms": "In24 Ga36 Zn12 O102", "side_Å": 12.92, "film's_density_g/cm³": 5.81}, "site": "cell 8, site 99, an O that was chosen beside its cell's widest void", "cell's_gap_eV": {"r²SCAN": 1.4, "HSE06": 2.5, "DD-PBE0": 3.52, "HISS": 3.47, "HSE06, relaxed": 2.58}, "charges": [{"charge": "0", "starting_structures": "33, of which 4 went to another place or bonding", "hydrogen_is": "H₂", "hydrogen": [{"nearest_O_Å": 2.368, "other_H_Å": 0.748, "Bader_charge_e": 0.02}, {"nearest_O_Å": 2.565, "other_H_Å": 0.748, "Bader_charge_e": -0.03}], "from_the_chosen_site_Å": 2.59, "film's_change": {"furthest_move": "O by 0.18 Å"}, "atoms_within_3.5_Å_xyz": "H 0.20 -0.30 -0.09; H -0.20 0.30 0.09; Ga 0.97 1.48 -2.05; O 0.63 -2.61 -0.39; O -0.85 1.72 -1.95; O 1.98 0.22 1.90; O -2.18 -1.50 0.81; Ga -2.78 -0.26 -0.51; Ga 1.97 1.83 1.01; O 2.29 1.55 -0.80; O 0.28 2.60 1.23; Ga -0.71 -2.72 0.79; O -2.73 1.43 0.09; O 0.77 -0.14 -2.99; O -2.22 -1.01 -2.06; O -0.81 0.27 3.34", "H's_wavenumbers_cm⁻¹": [4299, 630, 514, 387, 380, 252], "formation_energy_eV": {"r²SCAN": 0.09, "HSE06": 0.22, "DD-PBE0": 0.21, "HISS": 0.19, "HSE06, relaxed": 0.21}, "to_add_for_a_free_energy_eV": {"for its H, against 0.05 bar of H₂": {"100 °C": 0.6, "250 °C": 0.81, "400 °C": 1.01}}}], "note_on_the_runs": "A run of rough relaxations has up to four, with the time of all and the steps of the longest.", "run_times": ["rough r²SCAN relaxations of a search, in our DFT code, 11 runs (174 to 176 atoms): 93 to 3,481 s each on 4 vCPUs (AMD EPYC, Intel Xeon).", "relaxations with a learned potential, and not DFT (176 atoms): 6 s on one shared H100.", "r²SCAN relaxation and single point, in our DFT code, 2 runs (174 to 176 atoms): 509 to 622 s each on 8 vCPUs (Intel Xeon).", "single points in HSE06, DD-PBE0, HISS, with the search for lower states, in our DFT code, 2 runs (174 to 176 atoms): 42 to 51 s each on one H100.", "HSE06 relaxation and single point, in our DFT code, 2 runs (174 to 176 atoms): 24 to 33 s each on one H100.", "r²SCAN force constants by finite differences, in our DFT code (176 atoms): 285 s on 8 vCPUs (AMD EPYC).", "the molecule H₂ in each method, in our DFT code (2 atoms): 59 s on one H200.", "single points in r²SCAN, HSE06, DD-PBE0, HISS, with the search for lower states, in our DFT code (174 atoms): 132 s on one H100.", "single points in HSE06, with the search for lower states, in our DFT code (174 atoms): 39 s on one H100."]}